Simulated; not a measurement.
{"formula": "TlCdMnBr5", "space_group": "C2/c", "property": "relaxed structure and formation energy", "method": {"name": "r²SCAN+U+rVV10 (U = 1.7 eV on Mn)", "program": "our DFT code", "known_error": "On oxides and halides with a U in our tests, it missed measured formation enthalpies by 0.03 eV per atom and volumes by 2% on average. Its competing phases and elements may have used any of our builds. Put on one zero, their energies agreed within 0.13 meV per atom in nine of ten, but about one magnetic run in fifty ended in another state."}, "notes": ["A learned potential took the relaxation's first steps, and DFT finished it. No distortion of lower symmetry was looked for, except any that an order of spins or orbitals brings, so the crystal may be unstable against one.", "The values with spin–orbit coupling rest on a further run, with no atom moved and the spins started along c. All the others leave it out. In our tests on six compounds, our DFT code and VASP differed by 0.01 eV per atom on average in the coupling's effect on the formation energy.", "The hull is built from a list of measured and predicted phases of these elements, in the same method. Most of those were relaxed by a learned potential and then loosely by DFT, which in a few left the potential's cell as it was.", "The energies of the metals with a U, and of O₂, F₂ and Cl₂, each have a shift that is fitted to measured formation enthalpies.", "A label such as Br1 counts that element's sites, in the structure's order.", "Our list of phases has no other structure of this formula, so none was compared.", "Its gap is called direct or indirect in the zone of the magnetic cell, which is twice as large as the crystal's primitive cell and folds its bands.", "In our tests on five chlorides and bromides, the gap in r²SCAN with a U was up to 1.5 eV too narrow.", "r²SCAN+U+rVV10 can choose the wrong magnetic order, or give one to a crystal that really has none."], "structure": {"cell": {"a": 9.115, "b": 12.34, "c": 9.708, "beta": 110.95}, "sites": [["Tl", "4e", 0, 0.3524, 0.25], ["Cd", "4a", 0, 0, 0], ["Mn", "4e", 0, 0.681, 0.25], ["Br", "4e", 0, 0.0874, 0.25], ["Br", "8f", 0.126, 0.2037, 0.6116], ["Br", "8f", 0.1856, 0.4309, 0.9573]], "relaxed_in": "r²SCAN+U+rVV10 (U = 1.7 eV on Mn)", "before_relaxation": {"source": "a calculated one from the Alexandria database", "space_group": "C2/c", "cell": {"a": 9.379, "b": 12.637, "c": 10.01, "beta": 112.61}, "sites": [["Tl", "4e", 0, 0.346, 0.25], ["Cd", "4a", 0, 0, 0], ["Mn", "4e", 0, 0.6834, 0.25], ["Br", "4e", 0, 0.0827, 0.25], ["Br", "8f", 0.1166, 0.2056, 0.6113], ["Br", "8f", 0.1832, 0.4349, 0.9405]]}}, "values": {"formation_energy_eV_per_atom": -1.047, "energy_above_hull_meV_per_atom": 71, "band_gap_eV": 3.27, "gap_is_direct": false, "least_direct_gap_eV": 3.4, "density_g_per_cm3": 5.02, "volume_Å3_per_atom": 31.87, "magnetic_order": "antiferromagnetic", "kind_of_order_is_decided_in_this_method": true, "net_moment_μB_per_formula_unit": 0.0, "formation_energy_with_spin_orbit_eV_per_atom": -1.021, "band_gap_with_spin_orbit_eV": 3.23, "dimensions_of_bonding": 3, "is_polar": false, "nearest_neighbours_Å": {"Mn–Br": 2.5, "Cd–Br": 2.66, "Tl–Br": 3.26}, "neighbours": {"Tl": "7 Br at 3.26 to 3.76 Å [2 more Br at 3.91 Å]", "Cd": "6 Br (2 at 2.66, 2 at 2.81 and 2 at 2.87 Å) [CdBr₆ octahedron, angles 82 to 98°]", "Mn": "4 Br (2 at 2.50 and 2 at 2.53 Å) [MnBr₄ tetrahedron, angles 101 to 116°]", "Br1": "2 Cd at 2.66 Å (132° apart) and 1 Tl at 3.27 Å", "Br2": "1 Mn at 2.50 Å, 1 Cd at 2.81 Å (Mn–Br–Cd 121°) and 2 Tl at 3.26 and 3.76 Å", "Br3": "1 Mn at 2.53 Å, 1 Cd at 2.87 Å (Mn–Br–Cd 129°) and 1 Tl at 3.41 Å"}, "lowest_mixture_of_other_formulas": [{"formula": "TlCdBr3", "space_group": "Pnma", "share_of_atoms": 0.625, "formation_energy_eV_per_atom": -1.033, "structure_is_from": "the Materials Project"}, {"formula": "MnBr2", "space_group": "P-3m1", "share_of_atoms": 0.375, "formation_energy_eV_per_atom": -1.259, "structure_is_from": "the Materials Project"}], "energy_above_that_mixture_meV_per_atom": 71}, "notes_on_the_results": {"notes": ["Through its 7 Br, Tl shares edges with 2 Tl, 4 Cd and 1 Mn, and corners with 4 Mn. Through its 6 Br, Cd shares edges with 4 Tl, and corners with 2 Cd (Cd–Br–Cd 132°) and 4 Mn. Through its 4 Br, Mn shares an edge with 1 Tl, and corners with 4 Tl and 4 Cd.", "The formation energy is relative to hcp Tl, hcp Cd, Mn's fitted energy and solid Br₂.", "Occupations of the d shells' natural orbitals, out of 1 for each spin, with U = 1.7 eV on Mn: Mn, majority 1.00 × 3, 0.99 × 2 and minority 0.08 × 2, 0.06, 0.04, 0.03."]}, "run_times": {"relaxation_and_ground_state": ["The learned potential PET-OMat, first guess at the structure, which DFT may not use (16 atoms): 6 s on 4 vCPUs (AMD EPYC).", "Our DFT code, r²SCAN+U+rVV10 single point, 8 runs (spin-polarised): from 7 s (32 atoms, 8 k-points, light settings) to 20 s (32 atoms, 9 k-points, light settings) on 16 vCPUs, summing to 99 s.", "Our DFT code, r²SCAN+U+rVV10 single point, 5 runs (16 atoms, spin-polarised, light settings): from 18 s (18 k-points) to 31 s (16 k-points) on 4 vCPUs (Intel Xeon), summing to 2.1 min.", "Our DFT code, r²SCAN+U+rVV10 relaxation, 4 runs (spin-polarised): from 12 s (16 atoms, 96 k-points, 2 steps) to 58 s (32 atoms, 48 k-points, 2 steps) on 16 vCPUs, summing to 1.9 min.", "Our DFT code, r²SCAN+U+rVV10 single point with band energies, 4 runs (32 atoms, spin-polarised): from 21 s (48 k-points, bands at 10 k-points) to 91 s (48 k-points, bands at 55 k-points) on 16 vCPUs, summing to 3.6 min.", "Our DFT code, r²SCAN+U+rVV10+SOC single point with band energies (32 atoms, 8 k-points, bands at 12 k-points): 1.7 min on 16 vCPUs (Intel Xeon).", "Together these used 2.5 vCPU-hours."]}}